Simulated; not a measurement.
{"formula": "ZrTi", "space_group": "Amm2", "property": "surface energy and work function", "of": {"face": "(0 1 1)", "terminations": ["Ti, with Zr at 0.45 Å beneath it as cut", "Zr, with Ti at 0.24 Å beneath it as cut"]}, "method": {"name": "r²SCAN on a slab", "program": "dft", "known_error": "In our r²SCAN tests, work functions were 0.2 eV too low on average and up to 0.7 (37 faces of 16 crystals), and five elements' mean surface energies within 21% of measurement; compounds' are untested."}, "notes": ["The surface stress is rough: in our test on one face of a metal, it went from 0.8 to 1.9 N/m with the mesh and the thickness.", "The slab's two sides differ, so its energy and stress are their means, and any pair of numbers is in the order of the terminations.", "The slab is bare and stoichiometric. A learned potential (PET-OMat) chose its cut and starting positions, from which r²SCAN relaxed it, with its middle held. A reconstruction may have been missed, and no other thickness was tried."], "values": {"mean_surface_energy_J_per_m2": 1.92, "work_function_eV": [3.58, 3.56], "mean_tensile_surface_stress_averaged_over_directions_N_per_m": 1.6, "outer_atoms_move_out_from_slab_middle_A": [{"Ti": -0.66}, {"Zr": -0.49}]}, "structure": {"cell": {"a": 4.81, "b": 15.959, "c": 5.312}, "sites": [["Zr", "2a", 0, 0, 0], ["Zr", "4d", 0, 0.1936, 0.0351], ["Zr", "4e", 0.5, 0.1883, 0.6546], ["Ti", "2b", 0.5, 0, 0.6532], ["Ti", "4d", 0, 0.0911, 0.5006], ["Ti", "4e", 0.5, 0.0937, 0.1825]], "relaxed_in": "r²SCAN", "starting_structure": "a calculated one from the Open Quantum Materials Database", "slab": {"atoms": 30, "thickness_A": 15.1, "surface_cell": {"a": 4.81, "b": 8.41, "gamma": 90.0}}}, "ground_state": {"method": "r²SCAN", "program": "dft", "energy_above_hull_meV_per_atom": 45, "magnetic_order": "none"}, "notes_on_the_results": {"notes": ["The cut breaks 19.8 Zr–Ti (2.93 to 3.28 Å), 12.4 Ti–Ti (2.91 to 3.18 Å) and 12.4 Zr–Zr (3.10 to 3.31 Å) bonds per nm², for the two new faces together.", "Another cut of this face gives 1.9 J/m², as the mean of its two sides."]}, "run_times": {"this_property": ["The learned potential PET-OMat, first guess at the structure, which DFT may not use (10 atoms): 8 s on 4 vCPUs (Intel Xeon).", "The learned potential PET-OMat, screening and relaxations of candidate slabs, 3 runs (at most 112 atoms): from 21 s (1 face) to 2.5 min (13 faces) on 16 vCPUs (Intel Xeon), summing to 3.7 min.", "r²SCAN relaxation in a fixed cell, 4 runs (cell with vacuum): from 78 s (20 atoms, 56 k-points, 6 steps) to 4.8 min (30 atoms, 49 k-points, 8 steps) on 16 vCPUs (Intel Xeon), summing to 12 min.", "r²SCAN single point, 7 runs: from 28 s (20 atoms, 132 k-points, cell with vacuum) to 3.2 min (30 atoms, 84 k-points, cell with vacuum) on 16 vCPUs, summing to 10 min.", "Together these used 7.1 vCPU-hours.", "These runs were for 4 cuts of its faces together."]}}